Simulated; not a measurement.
{"formula": "Y5ScPd6", "space_group": "Immm", "property": "relaxed structure and formation energy", "method": {"name": "r²SCAN", "program": "dft", "known_error": "On alloys and other crystals with few anions or none in our tests, it missed measured formation enthalpies by 0.05 eV per atom and volumes by 1.5% on average. Its competing phases and elements may have used any of our builds. Put on one zero, their energies agreed within 0.13 meV per atom in nine of ten, but about one magnetic run in fifty ended in another state."}, "notes": ["A learned potential took the relaxation's first steps, and DFT finished it. No distortion of lower symmetry was looked for, except any that an order of spins or orbitals brings, so the crystal may be unstable against one.", "The hull is built from a list of measured and predicted phases of these elements, in the same method. Most of those were relaxed by a learned potential and then loosely by DFT, which in a few left the potential's cell as it was.", "In our tests the cohesive energies of 22 transition metals missed by 0.4 eV per atom on average, and a compound carries its elements' errors in proportion.", "The states at the Fermi level are averaged over about 0.1 eV.", "A label such as Y1 counts that element's sites, in the structure's order.", "The formation energy is relative to hcp Y (ferromagnetic in r²SCAN, unlike the real metal; the moments lower that metal by about 40 meV per Y atom), hcp Sc (ferromagnetic in r²SCAN, unlike the real metal; the moments lower that metal by about 40 meV per Sc atom) and fcc Pd (ferromagnetic in r²SCAN, unlike the real metal; the moments lower that metal by about 10 meV per Pd atom).", "Our list of phases has no other structure of this formula, so none was compared."], "values": {"formation_energy_eV_per_atom": -0.88, "energy_above_hull_meV_per_atom": 39, "cohesive_energy_eV_per_atom": 4.98, "band_gap_eV": 0.0, "states_at_fermi_level_per_eV_per_atom": 0.58, "unenhanced_sommerfeld_coefficient_mJ_per_K2_per_mol_of_atoms": 1.36, "density_g_per_cm3": 7.49, "volume_Å3_per_atom": 20.84, "magnetic_order": "none", "dimensions_of_bonding": 3, "is_polar": false, "nearest_neighbours_Å": {"Sc–Pd": 2.88, "Y–Pd": 2.94}, "neighbours": {"Y1": "8 Pd (4 at 2.96 and 4 at 3.05 Å), 4 Y at 3.47 Å and 2 Sc at 3.47 Å", "Y2": "8 Pd (2 at 2.94, 4 at 2.96 and 2 at 3.15 Å), 2 Sc at 3.45 Å and 4 Y (2 at 3.47 and 2 at 3.48 Å)", "Y3": "8 Pd (4 at 3.04, 2 at 3.05 and 2 at 3.06 Å) and 6 Y (4 at 3.47 and 2 at 3.48 Å)", "Sc": "8 Pd (4 at 2.88 and 4 at 2.95 Å) and 6 Y (4 at 3.45 and 2 at 3.47 Å)", "Pd1": "6 Y (2 at 2.94, 2 at 3.05 and 2 at 3.06 Å), 2 Sc at 2.95 Å and 5 Pd (1 at 3.30 and 4 at 3.39 Å)", "Pd2": "1 Sc at 2.88 Å, 7 Y at 2.96 to 3.15 Å and 3 Pd (1 at 3.33 and 2 at 3.39 Å)"}, "lowest_mixture_of_other_formulas": [{"formula": "YPd", "space_group": "Cmcm", "share_of_atoms": 0.833, "formation_energy_eV_per_atom": -0.921, "structure_is_from": "the Materials Project"}, {"formula": "ScPd", "space_group": "Pm-3m", "share_of_atoms": 0.167, "formation_energy_eV_per_atom": -0.908, "structure_is_from": "the Materials Project"}], "energy_above_that_mixture_meV_per_atom": 39}, "structure": {"cell": {"a": 4.894, "b": 6.941, "c": 14.726}, "sites": [["Y", "2a", 0, 0, 0], ["Y", "4i", 0, 0, 0.3344], ["Y", "4j", 0.5, 0, 0.1668], ["Sc", "2d", 0.5, 0, 0.5], ["Pd", "4h", 0, 0.2377, 0.5], ["Pd", "8l", 0, 0.2599, 0.1594]], "relaxed_in": "r²SCAN", "before_relaxation": {"source": "a calculated one from the Alexandria database", "space_group": "Immm", "cell": {"a": 4.97, "b": 6.829, "c": 14.963}, "sites": [["Y", "2a", 0, 0, 0], ["Y", "4i", 0, 0, 0.334], ["Y", "4j", 0.5, 0, 0.167], ["Sc", "2d", 0.5, 0, 0.5], ["Pd", "4h", 0, 0.2394, 0.5], ["Pd", "8l", 0, 0.2583, 0.1588]]}}, "notes_on_the_results": {"notes": ["No lower state came from starting with parallel spins."]}, "run_times": {"relaxation_and_ground_state": ["The learned potential PET-MAD, first guess at the structure, which DFT may not use (12 atoms): 9 s on 4 vCPUs (Intel Xeon).", "r²SCAN single point, 4 runs (12 atoms): from 17 s (135 k-points, light settings) to 29 s (135 k-points, spin-polarised, light settings) on 4 vCPUs, summing to 85 s.", "r²SCAN single point (12 atoms, 360 k-points): 13 s on 16 vCPUs (AMD EPYC).", "r²SCAN relaxation (12 atoms, 144 k-points, 4 steps): 10 s on 16 vCPUs (AMD EPYC).", "r²SCAN single point with band energies (12 atoms, 200 k-points, bands at 162 k-points): 17 s on 16 vCPUs (AMD EPYC).", "Together these used 17 vCPU-minutes."]}}